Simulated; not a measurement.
{"material": "P4/mmm NbRu(101) on P4₂/mnm IrO₂(100)", "family": "joints between two conductors", "design": {"substrate": "IrO2", "film": "NbRu", "fit": 1}, "method": "One abrupt interface between two stoichiometric slabs in vacuum, at 0 K, with the film strained to the substrate. Indices are on the axes of each space group's standard setting. Each crystal was relaxed beforehand in r²SCAN+rVV10 in VASP. The learned potential PET-MAD ranked its faces and endings, and with D3 chose the arrangement, and but for magnetic metals and some other magnets set the film's thinning and inner displacements and each slab's far face, which DFT holds as they are. r²SCAN+rVV10 in our DFT code (PAW, 480 eV, dipole correction) relaxed up to 6 Å on each side of the interface, and the same atoms of each slab alone, for up to three pairs of endings. The values are those of the pair with the highest work of separation less the cost of its two cuts, which is the potential's less what the bare slabs gain in DFT.", "check_against_measurements": {"summary": "The works were compared with published values for 30 pairs. The 6 pairs of solid elements, whose values rest on estimated surface energies, were 0.27 J/m² off (root mean square), but the 24 of a metal on a carbide, nitride or boride, mostly measured as liquid drops and then raised by 28% (the median by which the solid metals' calculated surface energies exceed their liquids' measured surface tensions), were 1.3 J/m² too high on average, and their differences hardly beat predicting none (1.15 against 1.26 J/m²). The work functions of 41 faces, nearly all of elements, were 0.31 eV off, and 0.11 eV too low on average. Works between other compounds, and the distance, are unchecked. About a fifth of the library was added after this comparison: most of its magnets, ordered alloys and semimetals, every crystal of over 24 atoms, and those with Pr, Nd or a noble gas.", "properties": {"work of separation": {"bar": "missed, with an error in a change of 1.18 J/m², against a bar of 0.45 and 1.44 for predicting no change", "least_change_taken_as_resolved": "1.45 J/m²"}, "contact potential": {"bar": "missed, with an error in a change of 0.41 eV, against a bar of 0.30 and 0.82 for predicting no change", "least_change_taken_as_resolved": "0.45 eV"}}}, "warnings": ["Nothing tests how far the two crystals would react in time, or whether this interface could be grown. Other faces, endings or oxygen contents can give very different values."], "substrate": {"formula": "IrO2", "space_group": "P4_2/mnm", "lattice_lengths_A": [4.47, 4.47, 3.159], "face": "(100)", "cells_in_the_ending": 1, "outer_planes_before_relaxing": "O, Ir at 0.9 Å, O at 1.7 Å, O at 2.2 Å", "on_the_relaxed_bare_face": "each element's outermost atom lies at a depth of 0.0 Å for O and 0.9 Å for Ir", "bare_work_function_eV": 6.14}, "film": {"formula": "NbRu", "space_group": "P4/mmm", "lattice_lengths_A": [3.039, 3.039, 3.399], "face": "(101)", "cells_in_the_ending": 1, "outer_planes_before_relaxing": "NbRu, NbRu at 2.3 Å", "on_the_relaxed_bare_face": "each element's outermost atom lies at a depth of 0.0 Å for Nb and 0.3 Å for Ru", "note": "The lattice lengths are the unstrained crystal's, and the bare levels the strained film's.", "bare_work_function_eV": 4.44}, "fit": "1 cell of NbRu(101) on 1 of IrO₂(100), with [010] along [001], in 14.1 Å² and 30 atoms; the film is strained by +4.0% and −1.9% in the plane and −1.1% along its normal", "values": {"work_of_separation_J_per_m2": 4.74, "shortest_distance_across_A": 2.06, "contact_potential_eV": -1.71}, "standard_errors": {}, "definitions": {"work_of_separation_J_per_m2": "The energy to part the interface into two relaxed slabs, with the film still strained.", "shortest_distance_across_A": "The shortest distance between an atom of the substrate and one of the film.", "contact_potential_eV": "The film's work function less the substrate's, on the bare faces that join."}, "search": ["the learned potential PET-MAD, with D3's dispersion, relaxed 32 placings, and has a work of separation of 4.95 J/m² for this one", "IrO₂ ends, before relaxing and in one cell of its face, in O, Ir at 0.9 Å, O at 1.7 Å, O at 2.2 Å", "NbRu ends, before relaxing and in one cell of its face, in NbRu, NbRu at 2.3 Å"], "other_endings": [], "bonding": "shortest distance across 2.06 Å (Ru–O, the film's atom first); contacts within 1.17 times their covalent radii and 0.7 Å of both atoms' shortest: Ru–O 7.1 per nm² at 2.06 Å, Nb–O 14.2 per nm² at 2.17 Å", "structure": {"cell_A": [[3.159, 0.0, 0.0], [0.0, 4.47, 0.0], [0.0, 0.0, 40.32]], "symbols": "O Ir O O Ir O O Ir O O Ir O O Ir O O Ir O Nb Ru Nb Ru Nb Ru Nb Ru Nb Ru Nb Ru", "substrate_atoms": 18, "positions_from_the_learned_potential_A": [[3.16, 1.66, 7.38], [1.58, 2.2, 8.39], [3.16, 3.12, 9.24], [1.58, 0.89, 9.78], [0.0, 0.01, 10.63], [1.58, 3.61, 11.5], [3.16, 1.38, 12.02], [1.58, 2.24, 12.89], [0.0, 3.09, 13.74], [1.58, 0.85, 14.27], [0.0, 4.46, 15.13], [1.58, 3.58, 15.96], [0.0, 1.35, 16.54], [1.58, 2.25, 17.37], [3.16, 3.16, 18.18], [1.58, 0.97, 18.88], [0.0, 0.06, 19.69], [1.58, 3.39, 20.5], [0.0, 0.24, 32.94], [1.59, 2.49, 32.73], [0.0, 2.48, 30.67], [1.58, 0.24, 30.72], [0.0, 0.2, 28.44], [1.58, 2.44, 28.44], [0.0, 2.43, 26.27], [1.58, 0.19, 26.19], [0.01, 0.22, 24.02], [1.59, 2.47, 23.95], [0.0, 2.36, 21.58], [1.58, 0.35, 22.03]], "relaxed_positions_A": [[3.16, 1.66, 7.38], [1.58, 2.2, 8.39], [3.16, 3.12, 9.24], [1.58, 0.89, 9.78], [0.0, 0.01, 10.63], [1.58, 3.61, 11.5], [3.16, 1.38, 12.02], [1.58, 2.24, 12.89], [0.0, 3.09, 13.74], [1.58, 0.85, 14.27], [-0.0, 4.47, 15.12], [1.58, 3.6, 15.96], [0.0, 1.36, 16.51], [1.58, 2.25, 17.35], [3.16, 3.11, 18.2], [1.58, 0.91, 18.81], [0.0, 0.07, 19.68], [1.58, 3.38, 20.52], [0.0, 0.95, 32.98], [1.59, 3.2, 32.77], [0.0, 3.19, 30.72], [1.58, 0.96, 30.77], [-0.0, 0.92, 28.49], [1.58, 3.15, 28.49], [-0.0, 2.54, 26.38], [1.58, 0.32, 26.1], [-0.0, 0.19, 24.07], [1.58, 2.46, 23.93], [0.0, 2.37, 21.61], [1.58, 0.35, 22.0]], "largest_force_eV_per_A": 0.033}, "run_times": ["structure search with the learned potential PET-MAD and D3 (30 atoms): 135 s on 16 vCPUs (AMD EPYC).", "r²SCAN+rVV10 relaxation of a slab in our DFT code, 3 runs (12 to 30 atoms): 38 to 157 s each on 16 vCPUs (AMD EPYC).", "r²SCAN+rVV10 single point of a slab in our DFT code, 3 runs (12 to 30 atoms): 14 to 33 s each on 16 vCPUs (AMD EPYC)."]}